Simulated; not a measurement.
{"subject": "Diffusion of the Si interstitial along the coincidence interface of Pnma NiSi(010) with Ta-terminated WC-type TaN(0001)", "series": ["Interstitials diffusing along the coincidence interface of Pnma NiSi(010) with Ta-terminated WC-type TaN(0001), in which the moving element changes", "Diffusion of the Si interstitial along interfaces of NiSi (MnP type), in which the liner or cap changes"], "method": "Plane-wave PAW r²SCAN, at a cutoff of 510 eV, with no spin–orbit coupling, zero-point energy, tunnelling or entropy. The periodic cell has 277 sites and one defect, 7.6 Å from its images. Its size is fixed, as are the atoms at its second interface, 12.4 Å away through the NiSi and 10.9 Å on the other side. The perfect crystal's cell has 96 sites, and meshes that are about as dense. A learned potential proposed the defect's forms and the hops between them, some of several atoms at once, from 4.5 Å into the NiSi, where heights are negative, to 1.0 Å beyond the interface. An optimiser of ours then relaxed on r²SCAN's forces the forms that might be lowest, and the forms and saddles of the lowest routes, aiming at 0.03 eV/Å, on 3 k-points and with a Gaussian smearing of 0.25 eV. Those runs had no spin. Hops in which atoms pass from site to site in a ring round the cell, or that take an antisite about half its width from the rest of the defect, were left out. Each relaxed hop was traced from end to end, in steps that move no atom by more than about 1 Å, so a short one may have no points but its ends and its top. No frequencies were calculated. Each energy is a single point on 19 k-points, with a search for lower electronic states, extrapolated from a smearing of 0.15 eV. There the program solves a few k-points and interpolates to the rest, and the search's trials take a coarser mesh. The other methods are such single points on r²SCAN's deciding structures, on 19 k-points, scaled to their own volume of NiSi: PBEsol (480 eV, lengths × 0.9978) and RPBE (480 eV, lengths × 1.0162). Lengths, charges and moments are r²SCAN's. A route is a chain of hops that carries the defect on without end, at least partly along the named direction, and its migration barrier is its highest point over that defect's lowest form. Forms with Si on the other element's site, beside an extra atom of that, were sought too, and a barrier counts from one if it's lowest. Hops to them weren't sought systematically, though any that turned up count, and that atom wasn't followed away. The clean interface has the crystal's composition, and a strongly bound defect may mean that a real one doesn't. Each migration barrier counts from the lowest state in its own cell, so where the interface binds the mover it can have a higher one than the crystal and still carry more.", "known_errors": "In random cases without a gap, a second search, twice as hard and on another potential, changed the easiest direction's value by 0.03 eV on average (2% of the mean value), and by over 0.1 eV in 4 of 32, and the other direction's by 0.02 eV on average (1% of the mean value), and by over 0.1 eV in 3 of 32. In tests, mostly of metals' grain boundaries, a new search in a cell of about twice the area changed the easiest direction's value by 0.15 eV on average (8% of the mean value), and by over 0.1 eV in 7 of 12, and the other direction's by 0.13 eV on average (6% of the mean value), and by over 0.1 eV in 3 of 11. One ordered boundary or interface at 0 K isn't a real one, which is more disordered and has many routes.", "lab_check": "This sort missed its lab check, of activation energies along wires' interfaces. Differences between liners or caps were off by 0.39 eV, or 128% of their measured size. Real liners and caps are often amorphous, and ours are crystals.", "clean_interface": {"method": "r²SCAN", "surface_cells_of_wire_and_partner": [5, 19], "angle_between_their_shortest_lattice_vectors_deg": 7.4, "wire_strain_percent": 0, "partner_principal_strains_percent": [3.5, -3.0], "wire_thickness_A": 12.4, "partner_thickness_A": 10.9, "wire_atoms_in_a_full_layer": 20, "wire_atoms_added_at_the_interface": 4, "wires_outer_layers": [{"atoms": 24, "spacing_from_the_partners_first_layer_A": 2.2}], "pairs_across_the_interface": {"Ni-N": {"shortest_A": 3.49}, "Ni-Ta": {"shortest_A": 2.49, "within_3.53_A": {"pairs_per_nm2": 27.4, "mean_A": 2.88}}, "Si-N": {"shortest_A": 3.63}, "Si-Ta": {"shortest_A": 2.53, "within_3.37_A": {"pairs_per_nm2": 25.3, "mean_A": 2.79}}}, "work_of_separation_J_m2": 4.55, "parted_face": "The faces keep the interface's own arrangement or number of atoms, so they aren't both perfect.", "work_of_adhesion_against_a_perfect_face_J_m2": 4.51, "work_of_parting_one_layer_within_the_wire_J_m2": 3.08, "found_by": "learned potentials' searches over translations and the number of the wire's formula units, with the lowest forms relaxed in r²SCAN. The orientation and termination were chosen, and the interface was kept sharp.", "antisites": "The clean interface already has Si near a site of the crystal's Ni (1.1 Å from the plane). Sites here are named by their atoms in the clean cell. So a guest or vacancy in such an atom's place is really on the other sublattice, and its binding includes that antisite's removal, while the other element in its place restores the crystal's order."}, "doubts": ["Some of these results are doubtful; see the notes after them."], "in_the_perfect_crystal": [{"defect": "the Si interstitial", "searched": {"PET-MAD": {"starts": 164, "forms": 5, "paths": 596}, "r²SCAN": {"forms": 6, "paths": 1, "further_tops_looked_at": 4}}, "forms": [{"form": "A", "antisites": ["Si on Ni"], "atoms_between_sites": ["Ni"], "Si_atom_farthest_off_a_site": {"neighbours_A": {"Ni": [2.18, 2.42, 2.61], "Si": [2.29, 2.3, 2.4, 2.46, 2.77, 2.78]}, "next_atom_beyond_those_A": 3.16, "Voronoi_volume_A3": 12.1, "from_the_nearest_Si_site_A": 2.08, "Bader_charge_e": 0.25}, "host_atoms_well_off_their_sites": 2, "over_the_lowest_form_eV": {"r²SCAN": 0.0}}, {"form": "B", "antisites": ["Si on Ni"], "atoms_between_sites": ["Ni"], "Si_atom_farthest_off_a_site": {"neighbours_A": {"Ni": [2.23, 2.55, 2.57, 2.7], "Si": [2.31, 2.37, 2.48, 2.6, 2.79, 2.82]}, "next_atom_beyond_those_A": 2.91, "Voronoi_volume_A3": 12.7, "from_the_nearest_Si_site_A": 2.12, "Bader_charge_e": 0.37}, "host_atoms_well_off_their_sites": 2, "over_the_lowest_form_eV": {"r²SCAN": 0.26}}, {"form": "C", "antisites": ["Si on Ni"], "atoms_between_sites": ["Ni"], "Si_atom_farthest_off_a_site": {"neighbours_A": {"Ni": [2.26, 2.47, 2.67, 2.82], "Si": [2.31, 2.46, 2.49, 2.54, 2.61, 2.64]}, "next_atom_beyond_those_A": 3.13, "Voronoi_volume_A3": 12.7, "from_the_nearest_Si_site_A": 2.13, "Bader_charge_e": 0.23}, "host_atoms_well_off_their_sites": 2, "over_the_lowest_form_eV": {"r²SCAN": 0.39}}, {"form": "D", "atoms_between_sites": ["Si"], "Si_atom_farthest_off_a_site": {"neighbours_A": {"Ni": [2.23, 2.3, 2.31, 2.34, 2.34, 2.38], "Si": [2.27, 2.27, 2.28, 2.28]}, "next_atom_beyond_those_A": 3.26, "Voronoi_volume_A3": 9.2, "from_the_nearest_Si_site_A": 1.91, "Bader_charge_e": 0.21}, "host_atoms_well_off_their_sites": 1, "over_the_lowest_form_eV": {"r²SCAN": 0.69}}], "main_hops": [{"hop": 1, "between_forms": ["D", "D"], "atoms_that_move_A": [["Si", 1.8], ["Si", 1.73]], "Si_at_the_top": {"neighbours_A": {"Ni": [2.14, 2.18, 2.28, 2.32], "Si": [2.23, 2.3]}, "next_atom_beyond_those_A": 2.66, "Voronoi_volume_A3": 11.5}, "top_over_its_two_ends_eV": {"r²SCAN": [0.46, 0.46]}, "top_over_the_lowest_form_eV": {"r²SCAN": 1.15}}], "lowest_route_in_any_direction": {"hops_in_a_repeat": 2, "repeat_A": 3.34, "highest_hop": 1, "migration_barrier_eV": {"r²SCAN": 1.15, "PBEsol": 1.13, "RPBE": 1.05}}}], "at_the_interface": [{"defect": "the Si interstitial", "searched": {"PET-MAD": {"starts": 396, "forms": 133, "paths": 1133}, "r²SCAN": {"forms": 13, "paths": 6, "further_tops_looked_at": 10}}, "forms": [{"form": "A", "antisites": ["Si on Ni"], "atoms_between_sites": ["Ni"], "Si_atom_farthest_off_a_site": {"height_A": -0.9, "neighbours_A": {"Ni": [2.18, 2.36, 2.47], "Si": [2.39, 2.48, 2.72], "Ta": [2.5, 2.65, 2.86]}, "next_atom_beyond_those_A": 3.16, "Voronoi_volume_A3": 12.6, "from_the_nearest_Si_site_A": 2.13, "Bader_charge_e": -0.15}, "host_atoms_well_off_their_sites": 2, "over_the_lowest_form_eV": {"r²SCAN": 0.0}}, {"form": "B", "antisites": ["Si on Ni"], "atoms_between_sites": ["Ni"], "Si_atom_farthest_off_a_site": {"height_A": -1.13, "neighbours_A": {"Ni": [2.17, 2.19, 2.42, 2.59], "Si": [2.34, 2.59], "Ta": [2.67]}, "next_atom_beyond_those_A": 2.73, "Voronoi_volume_A3": 12.3, "from_the_nearest_Si_site_A": 1.98, "Bader_charge_e": 0.19}, "host_atoms_well_off_their_sites": 2, "over_the_lowest_form_eV": {"r²SCAN": 0.3}}, {"form": "C", "antisites": ["Si on Ni"], "atoms_between_sites": ["Ni", "Ni", "Si"], "Si_atom_farthest_off_a_site": {"height_A": -1.2, "neighbours_A": {"Ni": [2.3, 2.37, 2.47], "Si": [2.56, 2.62, 2.73, 2.79, 2.9], "Ta": [2.76, 2.88]}, "next_atom_beyond_those_A": 2.96, "Voronoi_volume_A3": 13.8, "from_the_nearest_Si_site_A": 2.28, "Bader_charge_e": 0.06}, "host_atoms_well_off_their_sites": 4, "over_the_lowest_form_eV": {"r²SCAN": 0.4}}, {"form": "D", "antisites": ["Si on Ni"], "atoms_between_sites": ["Ni"], "Si_atom_farthest_off_a_site": {"height_A": -1.02, "neighbours_A": {"Ni": [2.32, 2.41, 2.45, 2.8], "Si": [2.45, 2.51, 2.52], "Ta": [2.59, 2.67, 3.07]}, "next_atom_beyond_those_A": 3.4, "Voronoi_volume_A3": 13.0, "from_the_nearest_Si_site_A": 2.26, "Bader_charge_e": -0.18}, "host_atoms_well_off_their_sites": 2, "over_the_lowest_form_eV": {"r²SCAN": 0.45}}, {"form": "E", "antisites": ["Si on Ni"], "atoms_between_sites": ["Ni", "Ni"], "Si_atom_farthest_off_a_site": {"height_A": -1.11, "neighbours_A": {"Ni": [2.34, 2.34, 2.53], "Si": [2.45, 2.57, 2.58], "Ta": [2.64, 2.7]}, "next_atom_beyond_those_A": 3.06, "Voronoi_volume_A3": 13.6, "from_the_nearest_Si_site_A": 2.1, "Bader_charge_e": -0.09}, "host_atoms_well_off_their_sites": 2, "over_the_lowest_form_eV": {"r²SCAN": 0.54}}, {"form": "F", "atoms_between_sites": ["Si"], "Si_atom_farthest_off_a_site": {"height_A": -0.86, "neighbours_A": {"Ni": [2.19, 2.19, 2.52, 2.67], "Si": [2.3, 2.38, 2.4], "Ta": [2.62, 2.64, 2.65]}, "next_atom_beyond_those_A": 3.21, "Voronoi_volume_A3": 11.2, "from_the_nearest_Si_site_A": 1.94, "Bader_charge_e": -0.17}, "host_atoms_well_off_their_sites": 1, "over_the_lowest_form_eV": {"r²SCAN": 0.62}}, {"form": "G", "atoms_between_sites": ["Ni", "Ni", "Si", "Si", "Si"], "Si_atom_farthest_off_a_site": {"height_A": -0.91, "neighbours_A": {"Ni": [2.15, 2.19, 2.47], "Si": [2.3, 2.35], "Ta": [2.48, 2.66]}, "next_atom_beyond_those_A": 3.01, "Voronoi_volume_A3": 12.2, "from_the_nearest_Si_site_A": 1.62, "Bader_charge_e": -0.07}, "host_atoms_well_off_their_sites": 4, "over_the_lowest_form_eV": {"r²SCAN": 0.65}}, {"form": "H", "atoms_between_sites": ["Ni", "Ni", "Ni", "Si", "Si", "Si"], "Si_atom_farthest_off_a_site": {"height_A": -1.03, "neighbours_A": {"Ni": [2.14, 2.21, 2.37], "Si": [2.47, 2.52, 2.67], "Ta": [2.66, 2.7]}, "next_atom_beyond_those_A": 2.83, "Voronoi_volume_A3": 12.5, "from_the_nearest_Si_site_A": 1.9, "Bader_charge_e": 0.08}, "host_atoms_well_off_their_sites": 6, "over_the_lowest_form_eV": {"r²SCAN": 0.75}}, {"form": "I", "atoms_between_sites": ["Ni", "Ni", "Si", "Si"], "Si_atom_farthest_off_a_site": {"height_A": -1.05, "neighbours_A": {"Ni": [2.24, 2.33, 2.45], "Si": [2.42, 2.62, 2.72], "Ta": [2.65, 2.75]}, "next_atom_beyond_those_A": 2.93, "Voronoi_volume_A3": 13.5, "from_the_nearest_Si_site_A": 1.45, "Bader_charge_e": -0.04}, "host_atoms_well_off_their_sites": 3, "over_the_lowest_form_eV": {"r²SCAN": 1.31}}, {"form": "J", "antisites": ["Si on Ni"], "atoms_between_sites": ["Ni"], "Si_atom_farthest_off_a_site": {"height_A": -1.14, "neighbours_A": {"Ni": [2.2, 2.23], "Si": [2.35]}, "next_atom_beyond_those_A": 2.61, "Voronoi_volume_A3": 13.3, "from_the_nearest_Si_site_A": 1.9, "Bader_charge_e": 0.02}, "host_atoms_well_off_their_sites": 2, "over_the_lowest_form_eV": {"r²SCAN": 1.38}}], "main_hops": [{"hop": 1, "between_forms": ["I", "F"], "atoms_that_move_A": [["Si", 1.19], ["Ni", 1.17], ["Si", 1.03], ["Ni", 0.83]], "Si_at_the_top": {"height_A": -1.14, "neighbours_A": {"Ni": [2.23, 2.38], "Si": [2.41]}, "next_atom_beyond_those_A": 2.65, "Voronoi_volume_A3": 13.8, "Bader_charge_e": 0.02}, "top_over_its_two_ends_eV": {"r²SCAN": [0.02, 0.71]}, "top_over_the_lowest_form_eV": {"r²SCAN": 1.33}}, {"hop": 2, "between_forms": ["J", "I"], "atoms_that_move_A": [["Si", 1.3], ["Ni", 1.04], ["Si", 1.01], ["Ni", 1.0]], "Si_at_the_top": {"height_A": -1.14, "neighbours_A": {"Ni": [2.2, 2.23], "Si": [2.35]}, "next_atom_beyond_those_A": 2.61, "Voronoi_volume_A3": 13.3, "Bader_charge_e": 0.02}, "top": "Its higher end, as no barrier was found between the two.", "top_over_its_two_ends_eV": {"r²SCAN": [0.0, 0.07]}, "top_over_the_lowest_form_eV": {"r²SCAN": 1.38}}, {"hop": 3, "between_forms": ["J", "F"], "atoms_that_move_A": [["Ni", 1.95], ["Si", 1.91], ["Si", 1.81]], "Ni_at_the_top": {"height_A": -1.08, "neighbours_A": {"Si": [2.18, 2.21, 2.24, 2.3, 2.35], "Ta": [2.54], "Ni": [2.6, 2.74]}, "next_atom_beyond_those_A": 2.87, "Voronoi_volume_A3": 11.4, "Bader_charge_e": -0.98}, "top_over_its_two_ends_eV": {"r²SCAN": [0.15, 0.92]}, "top_over_the_lowest_form_eV": {"r²SCAN": 1.54}}], "lowest_route_along_[100]": {"hops_in_a_repeat": 3, "repeat_A": {"[100]": 5.11, "[00-1]": 5.57}, "highest_hop": 3, "migration_barrier_eV": {"r²SCAN": 1.54, "PBEsol": 1.62, "RPBE": 1.43}}, "lowest_route_along_[00-1]": {"hops_in_a_repeat": 3, "repeat_A": {"[100]": 5.11, "[00-1]": 5.57}, "highest_hop": 3, "migration_barrier_eV": {"r²SCAN": 1.54, "PBEsol": 1.62, "RPBE": 1.43}}}], "result": {"in the perfect crystal": {"migration_barrier_eV": {"r²SCAN": 1.15, "PBEsol": 1.13, "RPBE": 1.05}}, "along [100]": {"migration_barrier_eV": {"r²SCAN": 1.54, "PBEsol": 1.62, "RPBE": 1.43}}, "along [00-1]": {"migration_barrier_eV": {"r²SCAN": 1.54, "PBEsol": 1.62, "RPBE": 1.43}}, "segregation_energy_eV_negative_if_bound": {"r²SCAN": -2.6, "PBEsol": -2.62, "RPBE": -2.37}, "easiest_top_over_the_lowest_state_in_the_perfect_crystal_eV": {"r²SCAN": -1.06, "PBEsol": -0.99, "RPBE": -0.94}, "easiest_direction_less_the_perfect_crystal_eV": {"r²SCAN": 0.39, "PBEsol": 0.49, "RPBE": 0.38}, "agreement": "The methods agree on the sign. In r²SCAN, PBEsol and RPBE the migration barrier is higher along the interface. They span 0.11 eV, or 22% of the largest.", "with_the_segregation_energy_counted": {"about": "That difference plus the segregation energy is the change in the activation energy of the flux that this defect carries, while it's dilute and in equilibrium with the perfect crystal. A strongly bound one soon fills its sites, and then gains less. Another defect may carry more.", "easiest_direction_less_the_perfect_crystal_eV": {"r²SCAN": -2.21, "PBEsol": -2.13, "RPBE": -1.99}, "agreement": "The methods agree on the sign. In r²SCAN, PBEsol and RPBE that flux has a lower activation energy along the interface. They span 0.22 eV, or 10% of the largest."}, "log10_rates": {"about": "The common logarithm of (kT/h) exp(−E/kT), per second, with that migration barrier as E. The prefactor is assumed, and entropies and correlation are left out, so it may be off by a few powers of ten. It's for a defect that is already there.", "at_100_C": {"easiest direction": {"r²SCAN": -7.9, "PBEsol": -9.0, "RPBE": -6.4, "spread": 2.6}, "perfect crystal": {"r²SCAN": -2.6, "PBEsol": -2.4, "RPBE": -1.3, "spread": 1.3}}, "at_400_C": {"easiest direction": {"r²SCAN": 1.6, "PBEsol": 1.0, "RPBE": 2.4, "spread": 1.4}, "perfect crystal": {"r²SCAN": 4.5, "PBEsol": 4.7, "RPBE": 5.3, "spread": 0.8}}}}, "structures": {"of": "the Si interstitial, at the interface, relaxed in r²SCAN", "cell_A": [[5.1101, 5.5699, 0.0], [-15.3303, 11.1397, 0.0], [-0.7997, 1.3897, 23.2833]], "interface_at_z_A": 11.64, "symbols": "Ni Ni Ni Ni Ni Ni Ni Ni Ni Ni N N N N N N N N N N N N N N N N N N N Ta Ta Ta Ta Ta Ta Ta Ta Ta Ta Ta Ta Ta Ta Ta Ta Ta Ta Ta Si Si Si Si Si Si Si Si Si Si Ni Ni Ni Ni Ni Ni Ni Ni Ni Ni Ni Ni Ni Ni Ni Ni Ni Ni Ni Ni Ni Ni Ni Ni Ni Ni Ni Ni Ni Ni Ni Ni Ni Ni Ni Ni Ni Ni Ni Ni Ni Ni Ni Ni Ni Ni Ni Ni Ni Ni Ni Ni Ni Ni Ni Ni Ni Ni Ni Ni Ta Ta Ta Ta Ta Ta Ta Ta Ta Ta Ta Ta Ta Ta Ta Ta Ta Ta Ta N N N N N N N N N N N N N N N N N N N Ta Ta Ta Ta Ta Ta Ta Ta Ta Ta Ta Ta Ta Ta Ta Ta Ta Ta Ta N N N N N N N N N N N N N N N N N N N Ta Ta Ta Ta Ta Ta Ta Ta Ta Ta Ta Ta Ta Ta Ta Ta Ta Ta Ta Ni Ni Si Si Si Si Si Si Si Si Si Si Si Si Si Si Si Si Si Si Si Si Si Si Si Si Si Si Si Si Si Si Si Si Si Si Si Si Si Si Si Si Si Si Si Si Si Si Si Si Si Si Si Si Si Si Si Si Si Si Si Si Si Si Si", "lowest_form_A": [[-10.76, 12.07, 0.3], [-8.19, 11.13, 0.3], [-5.95, 6.6, 0.43], [-3.44, 6.08, 0.47], [-5.71, 10.78, 0.13], [-3.2, 11.14, 0.43], [-1.06, 0.91, 0.33], [-13.41, 11.47, 0.21], [-0.88, 6.77, 0.41], [1.54, 6.15, 0.25], [-5.7, 7.11, 19.98], [-7.59, 9.48, 19.95], [-9.49, 11.82, 19.91], [-14.31, 13.85, 19.92], [-0.84, 5.05, 19.95], [-2.75, 7.38, 20.0], [-4.63, 9.77, 19.97], [-6.5, 12.12, 19.93], [-8.41, 14.46, 19.9], [-11.36, 14.15, 19.9], [2.14, 5.36, 19.9], [0.24, 7.67, 19.92], [-1.7, 10.04, 20.0], [-3.56, 12.41, 19.98], [-10.55, 9.18, 19.96], [-12.42, 11.51, 19.92], [-10.29, 16.8, 19.92], [-1.9, 2.44, 19.92], [-3.8, 4.75, 19.96], [-7.13, 6.18, 21.47], [-8.93, 8.51, 21.47], [-10.82, 10.84, 21.45], [-0.34, 1.74, 21.38], [-2.15, 4.12, 21.47], [-4.14, 6.35, 21.45], [-5.99, 8.78, 21.41], [-7.9, 11.2, 21.33], [-9.77, 13.47, 21.33], [-12.71, 13.13, 21.35], [0.82, 4.39, 21.36], [-1.12, 6.74, 21.42], [-3.07, 9.08, 21.47], [-4.95, 11.44, 21.41], [-6.84, 13.78, 21.36], [-8.74, 16.13, 21.38], [-11.6, 15.77, 21.41], [1.86, 7.04, 21.32], [-0.09, 9.3, 21.38], [-11.71, 9.91, 0.24], [-9.8, 7.37, 0.29], [-1.8, 9.19, 0.35], [0.85, 8.46, 0.47], [-7.12, 8.72, 0.26], [-4.22, 8.34, 0.37], [3.2, 4.31, 0.19], [-9.02, 13.52, 0.21], [-1.73, 4.55, 0.31], [0.64, 2.35, 0.28], [-8.22, 14.83, 1.86], [-10.76, 8.62, 1.96], [-3.19, 9.31, 2.25], [-0.65, 8.71, 2.22], [-8.22, 9.22, 2.19], [-5.75, 8.62, 2.12], [1.78, 3.72, 1.89], [-10.8, 14.23, 1.74], [-3.24, 3.9, 2.14], [-0.77, 3.15, 1.95], [-10.9, 12.11, 3.48], [-8.34, 11.42, 3.62], [-5.88, 6.56, 3.85], [-3.31, 5.9, 3.8], [-5.84, 12.08, 3.75], [-3.31, 11.4, 3.84], [-0.76, 0.95, 3.47], [-13.48, 11.4, 3.49], [-0.73, 6.58, 3.74], [1.8, 5.88, 3.62], [-8.3, 14.87, 5.2], [-10.89, 8.64, 5.31], [-3.23, 9.33, 5.49], [-0.64, 8.68, 5.47], [-8.34, 9.31, 5.36], [-5.79, 8.65, 5.53], [1.95, 3.75, 5.2], [-10.85, 14.21, 5.14], [-3.16, 3.81, 5.37], [-0.6, 3.1, 5.24], [-10.97, 12.11, 6.87], [-8.47, 11.43, 6.94], [-5.87, 6.57, 7.15], [-3.25, 5.87, 7.04], [-5.93, 12.1, 7.08], [-3.35, 11.4, 7.13], [-0.63, 0.96, 6.76], [-13.47, 11.42, 6.8], [-0.65, 6.58, 7.06], [1.94, 5.88, 6.96], [-8.3, 14.92, 8.51], [-11.0, 8.64, 8.76], [-3.22, 9.3, 8.89], [-0.63, 8.74, 8.74], [-8.45, 9.21, 8.68], [-5.84, 8.64, 8.8], [2.01, 3.67, 8.59], [-10.82, 14.2, 8.58], [-3.04, 3.9, 8.64], [-0.5, 3.12, 8.57], [-11.1, 12.13, 10.36], [-6.48, 11.94, 10.52], [-5.87, 6.58, 10.45], [-3.22, 5.71, 10.42], [-5.03, 9.95, 10.76], [-3.21, 11.51, 10.57], [-1.76, 2.34, 10.63], [-13.62, 11.45, 10.15], [1.23, 7.22, 9.04], [2.3, 5.51, 10.51], [-7.02, 6.11, 12.79], [-8.82, 8.5, 12.77], [-10.8, 10.89, 12.77], [-0.36, 1.76, 12.79], [-2.31, 4.07, 12.77], [-4.11, 6.42, 12.79], [-5.96, 8.74, 12.77], [-7.83, 11.15, 12.78], [-9.76, 13.47, 12.72], [-12.74, 13.16, 12.65], [0.69, 4.39, 12.67], [-1.22, 6.66, 12.84], [-3.06, 9.14, 12.75], [-4.9, 11.47, 12.77], [-6.71, 13.79, 12.66], [-13.81, 10.52, 12.69], [-11.66, 15.81, 12.76], [1.78, 7.01, 12.73], [-0.12, 9.33, 12.79], [-5.69, 7.1, 14.25], [-7.54, 9.47, 14.24], [-9.44, 11.81, 14.21], [1.01, 2.72, 14.17], [-0.88, 5.03, 14.22], [-2.78, 7.42, 14.23], [-4.64, 9.77, 14.22], [-6.48, 12.12, 14.2], [-8.37, 14.45, 14.16], [-11.37, 14.14, 14.16], [2.08, 5.35, 14.17], [0.18, 7.67, 14.23], [-1.69, 10.05, 14.25], [-8.64, 6.83, 14.24], [-10.51, 9.18, 14.18], [-12.43, 11.5, 14.16], [-10.28, 16.78, 14.2], [-1.95, 2.4, 14.21], [-3.86, 4.76, 14.25], [-7.06, 6.14, 15.67], [-8.92, 8.49, 15.64], [-10.81, 10.83, 15.62], [-0.33, 1.73, 15.63], [-2.23, 4.07, 15.65], [-4.11, 6.42, 15.67], [-5.97, 8.78, 15.66], [-7.84, 11.13, 15.64], [-9.74, 13.47, 15.6], [-12.7, 13.17, 15.59], [0.74, 4.37, 15.6], [-1.15, 6.71, 15.67], [-3.03, 9.07, 15.66], [-4.89, 11.43, 15.65], [-6.77, 13.77, 15.6], [-8.67, 16.1, 15.6], [-11.63, 15.8, 15.61], [1.81, 7.0, 15.62], [-0.08, 9.35, 15.67], [-5.7, 7.11, 17.11], [-7.58, 9.47, 17.09], [-9.47, 11.81, 17.06], [-14.31, 13.86, 17.05], [-0.87, 5.05, 17.08], [-2.76, 7.4, 17.11], [-4.62, 9.76, 17.1], [-6.5, 12.12, 17.07], [-8.39, 14.45, 17.04], [-11.35, 14.15, 17.04], [2.09, 5.35, 17.05], [0.21, 7.69, 17.09], [-1.68, 10.04, 17.11], [-3.55, 12.4, 17.1], [-10.54, 9.18, 17.07], [-12.43, 11.51, 17.05], [-10.27, 16.78, 17.05], [-1.94, 2.42, 17.07], [-3.83, 4.76, 17.1], [-7.06, 6.14, 18.56], [-8.94, 8.5, 18.54], [-10.82, 10.83, 18.51], [-0.33, 1.74, 18.5], [-2.21, 4.08, 18.54], [-4.1, 6.42, 18.56], [-5.98, 8.78, 18.55], [-7.86, 11.13, 18.5], [-9.75, 13.47, 18.48], [-12.7, 13.17, 18.48], [0.75, 4.38, 18.5], [-1.14, 6.71, 18.54], [-3.02, 9.06, 18.56], [-4.9, 11.42, 18.54], [-6.78, 13.78, 18.5], [-8.67, 16.11, 18.49], [-11.62, 15.81, 18.49], [1.83, 7.01, 18.5], [-0.06, 9.35, 18.54], [-9.7, 9.94, 10.69], [-1.91, 7.81, 10.76], [-12.5, 12.72, 1.82], [-9.85, 10.76, 1.91], [-7.46, 6.98, 2.11], [-4.97, 5.38, 2.1], [-7.14, 12.47, 1.8], [-4.85, 10.8, 2.18], [2.62, 7.22, 1.95], [-9.96, 16.38, 1.75], [-2.36, 7.17, 2.15], [0.15, 5.34, 1.93], [-11.78, 9.91, 3.56], [-9.28, 8.0, 3.72], [-1.6, 9.96, 3.85], [0.96, 8.08, 3.76], [-6.68, 9.87, 3.79], [-4.21, 8.07, 3.84], [3.49, 4.33, 3.44], [-9.2, 13.6, 3.49], [-1.58, 4.43, 3.7], [0.93, 2.45, 3.54], [-12.51, 12.69, 5.13], [-10.0, 10.84, 5.21], [-7.48, 7.14, 5.49], [-4.9, 5.3, 5.48], [-7.46, 12.7, 5.3], [-4.94, 10.82, 5.46], [2.82, 7.16, 5.26], [-9.98, 16.37, 5.11], [-2.32, 7.18, 5.43], [0.29, 5.29, 5.34], [-11.79, 9.9, 6.95], [-9.37, 8.03, 7.03], [-1.64, 9.95, 7.15], [1.02, 8.15, 7.01], [-6.83, 9.89, 7.16], [-4.18, 8.08, 7.19], [-11.8, 15.42, 6.88], [-9.3, 13.64, 6.87], [-1.51, 4.39, 6.96], [1.03, 2.49, 6.88], [-12.53, 12.62, 8.54], [-10.03, 10.89, 8.6], [-7.53, 7.11, 8.82], [-4.84, 5.33, 8.78], [-7.63, 12.72, 8.63], [-4.96, 10.9, 8.76], [3.34, 6.77, 8.65], [-9.96, 16.41, 8.41], [-2.3, 7.12, 8.66], [0.36, 5.19, 8.6], [-12.03, 9.9, 10.52], [-9.77, 7.66, 10.51], [-1.44, 10.01, 10.61], [1.18, 8.93, 10.65], [-7.3, 9.68, 10.61], [-4.17, 7.94, 10.58], [-12.02, 14.49, 10.52], [-8.8, 12.16, 10.64], [-1.29, 4.52, 10.4], [0.87, 2.55, 10.46], [4.58, 5.9, 10.65], [-9.43, 14.69, 10.47], [0.13, 6.42, 10.75]], "top_of_the_easiest_route_A": [[-10.76, 12.07, 0.3], [-8.19, 11.13, 0.3], [-5.95, 6.6, 0.43], [-3.44, 6.08, 0.47], [-5.71, 10.78, 0.13], [-3.2, 11.14, 0.43], [-1.06, 0.91, 0.33], [-13.41, 11.47, 0.21], [-0.88, 6.77, 0.41], [1.54, 6.15, 0.25], [-5.7, 7.11, 19.98], [-7.59, 9.48, 19.95], [-9.49, 11.82, 19.91], [-14.31, 13.85, 19.92], [-0.84, 5.05, 19.95], [-2.75, 7.38, 20.0], [-4.63, 9.77, 19.97], [-6.5, 12.12, 19.93], [-8.41, 14.46, 19.9], [-11.36, 14.15, 19.9], [2.14, 5.36, 19.9], [0.24, 7.67, 19.92], [-1.7, 10.04, 20.0], [-3.56, 12.41, 19.98], [-10.55, 9.18, 19.96], [-12.42, 11.51, 19.92], [-10.29, 16.8, 19.92], [-1.9, 2.44, 19.92], [-3.8, 4.75, 19.96], [-7.13, 6.18, 21.47], [-8.93, 8.51, 21.47], [-10.82, 10.84, 21.45], [-0.34, 1.74, 21.38], [-2.15, 4.12, 21.47], [-4.14, 6.35, 21.45], [-5.99, 8.78, 21.41], [-7.9, 11.2, 21.33], [-9.77, 13.47, 21.33], [-12.71, 13.13, 21.35], [0.82, 4.39, 21.36], [-1.12, 6.74, 21.42], [-3.07, 9.08, 21.47], [-4.95, 11.44, 21.41], [-6.84, 13.78, 21.36], [-8.74, 16.13, 21.38], [-11.6, 15.77, 21.41], [1.86, 7.04, 21.32], [-0.09, 9.3, 21.38], [-11.71, 9.91, 0.24], [-9.8, 7.37, 0.29], [-1.8, 9.19, 0.35], [0.85, 8.46, 0.47], [-7.12, 8.72, 0.26], [-4.22, 8.34, 0.37], [3.2, 4.31, 0.19], [-9.02, 13.52, 0.21], [-1.73, 4.55, 0.31], [0.64, 2.35, 0.28], [-8.22, 14.81, 1.87], [-10.78, 8.6, 1.97], [-3.2, 9.29, 2.25], [-0.66, 8.68, 2.21], [-8.25, 9.18, 2.19], [-5.77, 8.58, 2.13], [1.78, 3.7, 1.89], [-10.81, 14.21, 1.74], [-3.25, 3.88, 2.13], [-0.78, 3.13, 1.93], [-10.93, 12.06, 3.49], [-8.37, 11.38, 3.63], [-5.88, 6.5, 3.86], [-3.31, 5.85, 3.77], [-5.87, 12.03, 3.78], [-3.33, 11.35, 3.85], [-0.77, 0.91, 3.43], [-13.51, 11.37, 3.5], [-0.74, 6.54, 3.72], [1.79, 5.84, 3.59], [-8.35, 14.83, 5.2], [-10.93, 8.58, 5.33], [-3.22, 9.25, 5.49], [-0.62, 8.59, 5.43], [-8.38, 9.24, 5.38], [-5.8, 8.57, 5.53], [1.91, 3.7, 5.2], [-10.89, 14.17, 5.14], [-3.16, 3.72, 5.38], [-0.62, 3.04, 5.22], [-11.04, 12.04, 6.91], [-8.54, 11.33, 6.92], [-5.82, 6.43, 7.11], [-3.24, 5.77, 7.06], [-5.97, 12.04, 7.04], [-3.29, 11.28, 7.09], [-0.72, 0.93, 6.79], [-13.55, 11.39, 6.81], [-0.65, 6.51, 7.02], [1.9, 5.84, 6.91], [-8.43, 14.87, 8.53], [-11.08, 8.52, 8.68], [-3.18, 9.14, 8.78], [-0.51, 8.52, 8.79], [-8.44, 9.1, 8.75], [-5.8, 8.56, 8.74], [1.94, 3.7, 8.55], [-10.94, 14.19, 8.59], [-3.03, 3.71, 8.67], [-0.52, 3.25, 8.65], [-11.34, 12.17, 10.38], [-7.82, 13.36, 10.56], [-5.89, 6.5, 10.38], [-3.26, 5.59, 10.42], [-5.38, 10.15, 10.69], [-3.19, 11.08, 10.3], [-1.78, 2.48, 10.63], [-13.76, 11.45, 10.14], [0.06, 6.69, 10.58], [2.22, 5.62, 10.4], [-7.06, 6.15, 12.75], [-8.86, 8.63, 12.91], [-10.8, 10.91, 12.78], [-0.36, 1.76, 12.78], [-2.31, 4.09, 12.76], [-4.11, 6.46, 12.75], [-5.97, 8.8, 12.78], [-7.78, 11.25, 12.78], [-9.73, 13.44, 12.7], [-12.74, 13.17, 12.64], [0.72, 4.41, 12.64], [-1.21, 6.65, 12.78], [-3.06, 9.18, 12.74], [-4.81, 11.54, 12.79], [-6.65, 13.83, 12.77], [-13.81, 10.55, 12.72], [-11.66, 15.82, 12.72], [1.78, 7.0, 12.69], [-0.11, 9.35, 12.79], [-5.69, 7.13, 14.23], [-7.5, 9.52, 14.28], [-9.41, 11.83, 14.22], [1.01, 2.74, 14.17], [-0.88, 5.04, 14.2], [-2.76, 7.43, 14.2], [-4.62, 9.79, 14.23], [-6.43, 12.16, 14.25], [-8.35, 14.47, 14.17], [-11.36, 14.15, 14.15], [2.08, 5.36, 14.15], [0.19, 7.68, 14.2], [-1.69, 10.07, 14.23], [-8.61, 6.88, 14.28], [-10.49, 9.23, 14.27], [-12.42, 11.52, 14.18], [-10.28, 16.8, 14.19], [-1.96, 2.42, 14.19], [-3.86, 4.78, 14.23], [-7.04, 6.16, 15.67], [-8.9, 8.52, 15.7], [-10.8, 10.86, 15.64], [-0.33, 1.75, 15.62], [-2.22, 4.08, 15.63], [-4.1, 6.44, 15.65], [-5.95, 8.8, 15.67], [-7.82, 11.16, 15.66], [-9.73, 13.49, 15.6], [-12.7, 13.19, 15.59], [0.74, 4.38, 15.59], [-1.15, 6.72, 15.64], [-3.02, 9.08, 15.65], [-4.87, 11.45, 15.67], [-6.76, 13.8, 15.64], [-8.66, 16.12, 15.61], [-11.63, 15.82, 15.6], [1.81, 7.02, 15.6], [-0.07, 9.36, 15.65], [-5.69, 7.12, 17.11], [-7.56, 9.49, 17.11], [-9.46, 11.83, 17.07], [-14.31, 13.87, 17.04], [-0.86, 5.06, 17.07], [-2.75, 7.41, 17.1], [-4.61, 9.77, 17.11], [-6.49, 12.13, 17.09], [-8.39, 14.47, 17.05], [-11.35, 14.16, 17.04], [2.09, 5.36, 17.04], [0.21, 7.7, 17.07], [-1.67, 10.05, 17.11], [-3.53, 12.41, 17.12], [-10.53, 9.2, 17.1], [-12.43, 11.53, 17.05], [-10.28, 16.8, 17.05], [-1.94, 2.43, 17.06], [-3.82, 4.77, 17.09], [-7.05, 6.14, 18.56], [-8.93, 8.5, 18.56], [-10.82, 10.84, 18.52], [-0.33, 1.75, 18.49], [-2.21, 4.09, 18.53], [-4.09, 6.43, 18.55], [-5.97, 8.78, 18.55], [-7.86, 11.14, 18.51], [-9.75, 13.48, 18.48], [-12.7, 13.18, 18.48], [0.75, 4.38, 18.49], [-1.14, 6.72, 18.53], [-3.02, 9.07, 18.56], [-4.89, 11.43, 18.54], [-6.78, 13.78, 18.52], [-8.67, 16.12, 18.5], [-11.63, 15.82, 18.49], [1.83, 7.02, 18.49], [-0.06, 9.36, 18.53], [-9.99, 9.47, 10.67], [-2.16, 7.8, 10.78], [-12.51, 12.7, 1.83], [-9.86, 10.73, 1.91], [-7.47, 6.94, 2.12], [-4.98, 5.36, 2.08], [-7.16, 12.45, 1.82], [-4.87, 10.76, 2.19], [2.62, 7.2, 1.94], [-9.96, 16.36, 1.74], [-2.36, 7.15, 2.15], [0.14, 5.32, 1.91], [-11.8, 9.86, 3.58], [-9.31, 7.95, 3.72], [-1.6, 9.91, 3.85], [0.96, 8.04, 3.75], [-6.72, 9.82, 3.8], [-4.21, 8.02, 3.84], [3.48, 4.29, 3.44], [-9.24, 13.56, 3.48], [-1.59, 4.39, 3.68], [0.92, 2.41, 3.53], [-12.55, 12.64, 5.16], [-10.06, 10.78, 5.23], [-7.49, 7.08, 5.48], [-4.87, 5.19, 5.44], [-7.52, 12.66, 5.31], [-4.94, 10.74, 5.46], [2.81, 7.1, 5.22], [-10.03, 16.35, 5.12], [-2.32, 7.1, 5.42], [0.26, 5.24, 5.31], [-11.91, 9.84, 6.95], [-9.38, 7.94, 7.06], [-1.56, 9.78, 7.16], [1.04, 8.02, 7.08], [-6.88, 9.82, 7.14], [-4.14, 7.94, 7.16], [-11.83, 15.4, 6.86], [-9.41, 13.61, 6.87], [-1.49, 4.33, 6.96], [0.91, 2.49, 6.91], [-12.64, 12.63, 8.52], [-10.14, 10.72, 8.6], [-7.44, 6.98, 8.67], [-4.82, 5.17, 8.77], [-7.73, 12.66, 8.47], [-4.93, 10.69, 8.57], [2.99, 7.05, 8.58], [-10.08, 16.41, 8.42], [-2.23, 6.95, 8.72], [0.46, 5.4, 8.72], [-12.18, 9.96, 10.6], [-8.59, 7.57, 10.72], [-1.33, 9.89, 10.62], [1.12, 8.76, 10.66], [-7.53, 9.73, 10.73], [-4.37, 8.07, 10.59], [-12.16, 14.58, 10.5], [-9.2, 11.67, 10.66], [-1.15, 4.72, 10.51], [0.8, 2.56, 10.46], [4.42, 6.03, 10.58], [-9.65, 14.82, 10.49], [-5.79, 12.4, 10.47]]}, "notes_on_the_results": {"doubts": ["For the Si interstitial, at the interface: in this narrow cell it can travel through its periodic image, by a closed row of displaced atoms or by leaving a part of itself behind, which is no lone defect's route. Such forms, and the hops whose proposed paths do so, were set aside, though one such form lies 0.07 eV lower in r²SCAN, at the relaxations' settings. ", "For the Si interstitial, at the interface: its lowest form has an atom on another element's site, and might come apart.", "For the Si interstitial, at the interface: its route along [100] passes a form with an atom on another element's site, and such routes weren't sought systematically.", "For the Si interstitial, at the interface: its route along [00-1] passes a form with an atom on another element's site, and such routes weren't sought systematically.", "For the Si interstitial, in the perfect crystal: its lowest form has an atom on another element's site, and might come apart."]}, "run_times": ["search for forms and paths on the learned potential PET-MAD, 2 runs (278 atoms): 6,411 to 21,392 s each on 16 vCPUs (AMD EPYC).", "r²SCAN relaxations of forms, paths and saddles in the DFT code, 41 runs (278 atoms): 396 to 8,729 s each on 16 vCPUs (AMD EPYC, AMD EPYC 9755, Intel Xeon, Intel Xeon 6975P-C, Intel Xeon Platinum 8488C).", "search for forms and paths on the learned potential PET-MAD, 12 runs (97 to 278 atoms): 1 to 4,190 s each on 8 vCPUs (AMD EPYC, Intel Xeon).", "r²SCAN single point, with a search for lower electronic states, in the DFT code, 12 runs (278 atoms): 88 to 106 s each on one H100.", "PBEsol stresses of the perfect crystal, for its lattice, in the DFT code (8 atoms): 54 s on 16 vCPUs (AMD EPYC).", "PBEsol single point, with a search for lower electronic states, in the DFT code, 2 runs (278 atoms): 44 to 51 s each on one H100.", "RPBE stresses of the perfect crystal, for its lattice, in the DFT code (8 atoms): 49 s on 16 vCPUs (AMD EPYC).", "RPBE single point, with a search for lower electronic states, in the DFT code, 2 runs (278 atoms): 51 to 53 s each on one H100.", "r²SCAN single point, with a search for lower electronic states, in the DFT code (277 atoms): 94 s on one H200.", "PBEsol single point, with a search for lower electronic states, in the DFT code (277 atoms): 47 s on one H200.", "RPBE single point, with a search for lower electronic states, in the DFT code (277 atoms): 54 s on one H200.", "r²SCAN relaxations of forms, paths and saddles in the DFT code, 6 runs (97 atoms): 198 to 3,268 s each on 8 vCPUs (AMD EPYC).", "r²SCAN single point, with a search for lower electronic states, in the DFT code, 6 runs (96 to 97 atoms): 340 to 554 s each on 8 vCPUs (AMD EPYC).", "PBEsol single point, with a search for lower electronic states, in the DFT code, 3 runs (96 to 97 atoms): 219 to 326 s each on 8 vCPUs (AMD EPYC).", "RPBE single point, with a search for lower electronic states, in the DFT code, 3 runs (96 to 97 atoms): 202 to 321 s each on 8 vCPUs (AMD EPYC)."]}